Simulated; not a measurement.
{"material": "amorphous In₅₅Sn₂₈Ga₁₇ oxide", "family": "amorphous oxide semiconductors", "design": {"base": "In", "second": "Sn", "second_percent": 28, "third": "Ga", "third_percent": 17, "fourth": null, "fourth_percent": 0}, "nominal_atomic_percent": {"Ga": 6.44, "In": 20.83, "O": 62.12, "Sn": 10.61}, "method": "One cell of this glass, which learned potentials quenched from the melt and DFT then relaxed. One cell's values scatter about the glass's. Springs kept the hot anions from pairing. So fast a quench leaves more disorder than a real glass has, and the composition may really crystallise or unmix. VASP then calculated the cells in r²SCAN+rVV10 at one k-point, without spin. A cell counts as relaxed if no force is over 0.15 eV/Å. A learned potential proposes how the ions follow a strain or a field, and directions in which it slides are pinned. That can leave one cell's modulus a fifth too high. The moduli are Voigt's averages, an upper bound. Neighbours are counted within 1.32 times the cation's usual distance to its three nearest anions, and their means are over the cations. The mean bond length averages each kind of bond's median. The formation energy is from the elements' crystals and molecules, whose runs had their own cutoff and k-meshes, with no correction. The electrons' responses are plain r²SCAN's. The spectrum is of independent electrons on a finer mesh, with the empty bands raised by HSE06's shift. Tauc's line is fitted where α is 30,000 to 200,000 per cm, and no gap is given where it ends well below the cells' lowest transitions. The index is at 633 nm, from ε∞ in a finite field, with that spectrum's dispersion.", "check_against_measurements": {"summary": "Against measurements on dense films and bulk glasses of oxides and oxynitrides, this method's mean error, and its root-mean-square error in a change, were: density 1% low and 5% (45 cases); Young's modulus 18% low and 21% (29 cases); index 1% high and 3% (34 cases); dielectric constant κ 3% low and 37% (76 cases); Tauc gap 13% low and 23% (31 cases, and 1 with no value). Over amorphous materials of all sorts, they were 1% high and 2% for 50 bond lengths, and 1% high and 13% for 53 coordination numbers. No formation energy or thermal conductivity was compared.", "properties": {"density": {"bar": "met", "least_change_taken_as_resolved": "12%"}, "Young's modulus": {"bar": "missed, with an error in a change of 21% (23% among films), against a bar of 11% and 64% for predicting no change", "least_change_taken_as_resolved": "26%"}, "refractive index": {"bar": "missed, with an error in a change of 4.1% among films, against a bar of 3.5% and 19% for predicting no change", "least_change_taken_as_resolved": "7%"}, "dielectric constant κ": {"bar": "missed, with an error in a change of 37% (45% among films), against a bar of 15% and 90% for predicting no change", "least_change_taken_as_resolved": "57%"}, "mean bond length": {"bar": "missed, with an error in a change of 2.7% among films, against a bar of 2% and 22% for predicting no change", "least_change_taken_as_resolved": "4%"}, "mean coordination number": {"bar": "missed, with an error in a change of 13% (15% among films), against a bar of 10% and 69% for predicting no change", "least_change_taken_as_resolved": "17%"}}}, "atoms_in_the_cell": {"Ga": 7, "In": 21, "O": 62, "Sn": 10}, "density_g_per_cm3": 6.76, "youngs_modulus_gpa": 131.55, "mean_coordination": 5.658, "mean_bond_length_angstrom": 2.103, "formation_energy_ev_per_atom": -1.83, "bulk_modulus_gpa": 132.063, "shear_modulus_gpa": 49.307, "failures": [], "structure_from_the_learned_potential": {"cubic_cell_side_angstrom": 10.773, "positions_angstrom": {"Ga": [[9.427, 5.64, 4.947], [8.436, 6.161, 7.828], [5.392, 6.804, 10.531], [3.548, 7.96, 7.231], [7.887, 3.111, 3.293], [0.711, 6.052, 7.774], [0.226, 8.143, 5.788]], "In": [[0.374, 2.777, 5.484], [7.381, 9.554, 1.53], [5.397, 10.756, 3.646], [10.634, 8.249, 2.913], [7.315, 8.563, 5.123], [7.554, 0.999, 9.342], [2.29, 5.7, 5.009], [10.318, 10.064, 8.542], [0.103, 4.054, 2.21], [5.719, 3.745, 8.522], [5.863, 5.725, 5.884], [9.653, 7.126, 10.672], [7.727, 6.188, 2.438], [2.361, 1.317, 2.73], [9.487, 0.169, 4.221], [7.531, 4.062, 0.206], [5.037, 2.281, 1.112], [8.123, 2.84, 6.61], [2.18, 0.95, 9.638], [4.464, 9.951, 0.099], [4.227, 5.462, 2.297]], "O": [[7.655, 6.43, 4.521], [3.465, 9.854, 6.749], [4.369, 2.033, 3.073], [7.459, 10.126, 3.649], [5.732, 0.141, 1.542], [8.989, 1.742, 2.859], [8.297, 10.049, 8.366], [1.564, 4.593, 6.743], [3.782, 1.531, 8.313], [0.133, 0.733, 9.992], [6.306, 2.512, 10.237], [3.247, 10.571, 3.925], [1.797, 6.377, 9.274], [0.713, 4.658, 0.348], [0.483, 9.776, 6.741], [4.098, 6.842, 5.871], [5.884, 6.421, 1.622], [9.94, 6.794, 6.8], [6.199, 5.271, 9.898], [1.577, 3.092, 9.273], [5.223, 8.635, 3.755], [5.457, 1.055, 5.393], [7.128, 7.279, 6.867], [3.348, 1.033, 0.607], [9.377, 2.918, 0.507], [3.553, 6.542, 0.287], [1.744, 7.309, 6.733], [1.294, 1.567, 7.145], [9.102, 4.586, 3.284], [9.661, 4.183, 5.99], [3.602, 3.911, 1.076], [8.093, 7.332, 9.244], [1.289, 4.004, 3.934], [0.137, 8.446, 9.668], [3.011, 2.27, 5.515], [4.571, 4.805, 4.227], [10.391, 10.248, 2.342], [0.839, 2.106, 1.64], [6.629, 3.581, 2.03], [4.834, 7.701, 8.623], [2.766, 6.635, 3.202], [0.871, 0.997, 4.343], [7.277, 4.742, 7.325], [3.02, 8.988, 1.46], [0.617, 7.301, 1.224], [8.843, 5.488, 0.806], [9.409, 1.469, 5.792], [8.706, 7.971, 1.83], [8.933, 2.569, 8.655], [4.75, 3.904, 6.627], [6.133, 8.537, 10.764], [8.378, 0.135, 0.31], [2.743, 9.572, 9.628], [9.478, 8.877, 4.814], [5.707, 10.472, 9.115], [6.517, 1.887, 7.659], [0.103, 6.62, 4.365], [10.0, 5.295, 8.838], [6.913, 3.287, 4.828], [6.237, 9.593, 6.653], [3.734, 4.275, 8.844], [1.45, 8.876, 4.398]], "Sn": [[6.709, 8.667, 8.457], [9.98, 1.012, 1.13], [1.946, 8.004, 10.66], [5.109, 0.373, 7.251], [4.845, 2.903, 4.846], [3.243, 8.554, 3.432], [2.575, 4.796, 10.344], [1.964, 0.088, 5.778], [10.417, 3.474, 9.65], [2.805, 3.099, 7.408]]}}, "structure_relaxed_by_dft": {"cubic_cell_side_angstrom": 10.765, "positions_angstrom": {"Ga": [[9.421, 5.636, 4.941], [8.424, 6.15, 7.831], [5.383, 6.805, 10.496], [3.547, 7.946, 7.232], [7.866, 3.116, 3.288], [0.702, 6.022, 7.761], [0.225, 8.117, 5.782]], "In": [[0.393, 2.773, 5.494], [7.374, 9.546, 1.518], [5.404, 10.757, 3.638], [10.621, 8.249, 2.907], [7.3, 8.557, 5.108], [7.551, 1.005, 9.336], [2.352, 5.67, 5.013], [10.317, 10.092, 8.532], [0.136, 4.095, 2.235], [5.706, 3.731, 8.515], [5.88, 5.707, 5.88], [9.656, 7.119, 10.656], [7.728, 6.189, 2.427], [2.345, 1.297, 2.714], [9.482, 0.169, 4.234], [7.521, 4.053, 0.206], [5.021, 2.272, 1.106], [8.118, 2.833, 6.601], [2.173, 0.945, 9.602], [4.46, 9.948, 0.094], [4.236, 5.458, 2.285]], "O": [[7.638, 6.417, 4.517], [3.473, 9.839, 6.744], [4.342, 2.042, 3.065], [7.459, 10.119, 3.637], [5.726, 0.154, 1.537], [8.939, 1.717, 2.864], [8.298, 10.045, 8.363], [1.55, 4.56, 6.74], [3.806, 1.542, 8.315], [0.133, 0.752, 10.006], [6.294, 2.504, 10.23], [3.252, 10.563, 3.918], [1.78, 6.382, 9.262], [0.706, 4.652, 0.353], [0.493, 9.737, 6.748], [4.129, 6.832, 5.874], [5.883, 6.43, 1.61], [9.93, 6.767, 6.782], [6.195, 5.261, 9.881], [1.572, 3.098, 9.261], [5.23, 8.629, 3.751], [5.436, 1.064, 5.384], [7.134, 7.279, 6.861], [3.32, 1.033, 0.6], [9.342, 2.907, 0.505], [3.542, 6.549, 0.283], [1.759, 7.269, 6.71], [1.317, 1.507, 7.19], [9.1, 4.58, 3.271], [9.656, 4.166, 5.979], [3.597, 3.909, 1.062], [8.092, 7.334, 9.245], [1.309, 4.015, 3.955], [0.132, 8.478, 9.68], [2.987, 2.271, 5.523], [4.525, 4.8, 4.226], [10.424, 10.256, 2.345], [0.817, 2.131, 1.67], [6.593, 3.594, 2.028], [4.843, 7.691, 8.624], [2.773, 6.632, 3.201], [0.871, 0.997, 4.354], [7.27, 4.731, 7.32], [3.01, 8.995, 1.456], [0.622, 7.283, 1.228], [8.827, 5.489, 0.793], [9.414, 1.458, 5.812], [8.706, 7.971, 1.824], [8.934, 2.562, 8.636], [4.733, 3.9, 6.619], [6.132, 8.542, 10.756], [8.372, 0.139, 0.312], [2.745, 9.563, 9.601], [9.466, 8.867, 4.809], [5.704, 10.465, 9.105], [6.52, 1.883, 7.644], [0.1, 6.619, 4.334], [9.98, 5.286, 8.842], [6.888, 3.306, 4.829], [6.239, 9.591, 6.639], [3.728, 4.3, 8.829], [1.465, 8.878, 4.413]], "Sn": [[6.721, 8.668, 8.446], [9.962, 1.024, 1.145], [1.936, 8.008, 10.644], [5.116, 0.374, 7.239], [4.818, 2.902, 4.838], [3.249, 8.549, 3.425], [2.564, 4.8, 10.334], [1.958, 0.051, 5.77], [10.402, 3.462, 9.655], [2.808, 3.089, 7.415]]}}, "run_times": ["melt and quench on the learned potential PET-MAD-S 1.6 (with VASP's single points, to correct its pressure), 6 runs (98 to 103 atoms): 3,700 to 7,928 s each on 16 vCPUs (AMD EPYC).", "r²SCAN+rVV10 relaxation in VASP, 6 runs (98 to 103 atoms): 830 to 9,293 s each on 16 vCPUs (AMD EPYC, Intel Xeon).", "r²SCAN response to a field in VASP, 4 runs (98 to 103 atoms): 1,701 to 3,149 s each on 16 vCPUs (AMD EPYC, Intel Xeon).", "r²SCAN+rVV10 force constants in VASP, 4 runs (98 to 103 atoms): 1,724 to 2,438 s each on 16 vCPUs (AMD EPYC, Intel Xeon).", "r²SCAN+rVV10 elastic constants in VASP, 6 runs (98 to 103 atoms): 2,353 to 4,330 s each on 16 vCPUs (AMD EPYC, Intel Xeon).", "HSE06 levels in VASP, 4 runs (98 to 103 atoms): 212 to 574 s each on 16 vCPUs (AMD EPYC, Intel Xeon).", "r²SCAN optical spectrum in VASP, 4 runs (98 to 103 atoms): 1,262 to 2,746 s each on 16 vCPUs (AMD EPYC, Intel Xeon)."]}